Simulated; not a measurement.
{"series": "Capture at the (+2/+1) level of F_O in Hf₀.₅Zr₀.₅O₂ in hafnia's polar orthorhombic form, with Hf and Zr in alternate (001) planes, alone and with a neighbouring defect", "what_changes": "the neighbour", "about": "These values are gathered from the members' own records, and the series may have further members that aren't given here. A pair of members is compared in the methods that have both. The methods disagree on it if two put it in opposite orders, each by more than any stated margin, and it's otherwise too close to tell if one is within that margin. Signs are counted likewise. A percentage is null where the mean size is within the margin. Agreement between methods doesn't show that they're right.", "quantities": [{"quantity": "the level above the valence band, in eV", "methods_and_checks": ["DFT, in supercells of 120 to 224 sites, with the screened hybrid HSE06, r²SCAN with 1/ε∞ of exact exchange (DD-r²SCAN), the middle-range hybrid HISS and plain r²SCAN. Each has its own band edges and its own curves, along the line between the two charges' minima. A small v is a vacancy. HSE06's levels passed their lab check, missing 55 measured ones, mostly in Si, Ge and GaN, by 0.13 eV on average (10% of the gap), while HISS's and r²SCAN's failed it. HSE06's differences within a host missed by 0.14 eV, nearly their own mean size, its only three in oxides were about 0.4 eV too shallow, and no gate oxide or silicon nitride was checked."], "members": [{"member": "F_O–v_O", "note": "Its own record has further notes.", "HSE06": 3.66, "DD-r²SCAN": 4.08, "HISS": 4.31, "r²SCAN": 2.9}, {"member": "F_O–H_i", "note": "It lies on site 1 of O's 4 kinds (1 Hf and 2 Zr at a mean 2.11 Å in the crystal). +1 is never the stable charge. Its own record has further notes.", "HSE06": 5.1, "DD-r²SCAN": 5.54, "HISS": 5.81, "r²SCAN": 4.3}, {"member": "C_O–F_O", "note": "It lies on site 1 of O's 4 kinds (1 Hf and 2 Zr at a mean 2.11 Å in the crystal) and site 2 of O's 4 kinds (2 Hf and 1 Zr at a mean 2.11 Å in the crystal). +2 is never the stable charge.", "HSE06": 2.87, "DD-r²SCAN": 3.29, "HISS": 3.52, "r²SCAN": 2.1}, {"member": "F_O–N_O", "note": "It lies on site 1 of O's 4 kinds (1 Hf and 2 Zr at a mean 2.11 Å in the crystal) and site 2 of O's 4 kinds (2 Hf and 1 Zr at a mean 2.11 Å in the crystal). +1 is never the stable charge. Its own record has further notes.", "HSE06": 1.82, "DD-r²SCAN": 1.91, "HISS": 2.24}, {"member": "F_O–O_i", "note": "It lies on site 2 of O's 4 kinds (2 Hf and 1 Zr at a mean 2.11 Å in the crystal). Its own record has further notes. ", "HSE06": 0.67, "DD-r²SCAN": 0.98, "HISS": 1.1, "r²SCAN": 0.02}, {"member": "F_O–F_O", "note": "It lies on site 1 of O's 4 kinds (1 Hf and 2 Zr at a mean 2.11 Å in the crystal) and site 2 of O's 4 kinds (2 Hf and 1 Zr at a mean 2.11 Å in the crystal). +1 is never the stable charge. Its own record has further notes.", "HSE06": 5.1, "DD-r²SCAN": 5.47, "HISS": 5.69, "r²SCAN": 4.27}, {"member": "F_O–Ti_Hf", "note": "It lies on site 1 of O's 4 kinds (1 Hf and 2 Zr at a mean 2.11 Å in the crystal). Its own record has further notes. It's outside the gap in r²SCAN.", "HSE06": 0.61, "DD-r²SCAN": 0.97, "HISS": 1.06, "r²SCAN": -0.04}, {"member": "F_O–Sr_Hf", "note": "It lies on site 1 of O's 4 kinds (1 Hf and 2 Zr at a mean 2.11 Å in the crystal). Its own record has further notes. It's outside the gap in r²SCAN.", "HSE06": 0.58, "DD-r²SCAN": 0.94, "HISS": 1.0, "r²SCAN": -0.01}, {"member": "F_O–La_Hf", "note": "It lies on site 1 of O's 4 kinds (1 Hf and 2 Zr at a mean 2.11 Å in the crystal). Its own record has further notes. It's outside the gap in r²SCAN. The search for starts, in HSE06 or r²SCAN, met a state well under its own lowest F_O–La_Hf(+2), at this charge or another, in which the host had rearranged further or another defect had formed. That state wasn't taken as a start. The search for starts, in HSE06 or r²SCAN, met a state well under its own lowest F_O–La_Hf(+1), at this charge or another, in which the host had rearranged further or another defect had formed. That state wasn't taken as a start.", "HSE06": 0.52, "DD-r²SCAN": 0.9, "HISS": 0.97, "r²SCAN": -0.06}, {"member": "F_O–Ta_Hf", "note": "It lies on site 2 of O's 4 kinds (2 Hf and 1 Zr at a mean 2.11 Å in the crystal). Its own record has further notes.", "HSE06": 4.48, "DD-r²SCAN": 4.79, "HISS": 4.96, "r²SCAN": 3.74}]}, {"quantity": "the mean of the two charges' relaxation energies, in eV", "methods_and_checks": ["DFT, in supercells of 120 to 224 sites, with the screened hybrid HSE06, r²SCAN with 1/ε∞ of exact exchange (DD-r²SCAN), the middle-range hybrid HISS and plain r²SCAN. Each has its own band edges and its own curves, along the line between the two charges' minima. A small v is a vacancy. These missed their lab check: 20 in HSE06, mostly in GaN, were too large by 0.17 eV on average (53% of their mean), as an offset and not a factor, though changes within a host were good to 28%."], "members": [{"member": "F_O–v_O", "note": "Its own record has further notes.", "HSE06": 0.98, "DD-r²SCAN": 1.0, "HISS": 1.05, "r²SCAN": 0.9}, {"member": "F_O–H_i", "note": "It lies on site 1 of O's 4 kinds (1 Hf and 2 Zr at a mean 2.11 Å in the crystal). +1 is never the stable charge. Its own record has further notes. HSE06's, DD-r²SCAN's, HISS's and r²SCAN's rest on an extended curve.", "HSE06": 0.94, "DD-r²SCAN": 0.99, "HISS": 0.98}, {"member": "C_O–F_O", "note": "It lies on site 1 of O's 4 kinds (1 Hf and 2 Zr at a mean 2.11 Å in the crystal) and site 2 of O's 4 kinds (2 Hf and 1 Zr at a mean 2.11 Å in the crystal). +2 is never the stable charge.", "HSE06": 1.1, "DD-r²SCAN": 1.13, "r²SCAN": 1.05}, {"member": "F_O–N_O", "note": "It lies on site 1 of O's 4 kinds (1 Hf and 2 Zr at a mean 2.11 Å in the crystal) and site 2 of O's 4 kinds (2 Hf and 1 Zr at a mean 2.11 Å in the crystal). +1 is never the stable charge. Its own record has further notes. r²SCAN's rests on an extended curve.", "HSE06": 3.03, "DD-r²SCAN": 3.16, "HISS": 3.38, "r²SCAN": 2.77}, {"member": "F_O–O_i", "note": "It lies on site 2 of O's 4 kinds (2 Hf and 1 Zr at a mean 2.11 Å in the crystal). Its own record has further notes. HSE06's, DD-r²SCAN's and r²SCAN's rest on an extended curve.", "HSE06": 1.33, "DD-r²SCAN": 1.38, "HISS": 1.52, "r²SCAN": 0.99}, {"member": "F_O–F_O", "note": "It lies on site 1 of O's 4 kinds (1 Hf and 2 Zr at a mean 2.11 Å in the crystal) and site 2 of O's 4 kinds (2 Hf and 1 Zr at a mean 2.11 Å in the crystal). +1 is never the stable charge. Its own record has further notes. HSE06's, DD-r²SCAN's, HISS's and r²SCAN's rest on an extended curve.", "HSE06": 0.89, "DD-r²SCAN": 0.96, "HISS": 1.04}, {"member": "F_O–Ti_Hf", "note": "It lies on site 1 of O's 4 kinds (1 Hf and 2 Zr at a mean 2.11 Å in the crystal). Its own record has further notes. HSE06's, DD-r²SCAN's and r²SCAN's rest on an extended curve.", "HSE06": 1.36, "DD-r²SCAN": 1.34, "HISS": 1.42}, {"member": "F_O–Sr_Hf", "note": "It lies on site 1 of O's 4 kinds (1 Hf and 2 Zr at a mean 2.11 Å in the crystal). Its own record has further notes. HSE06's, DD-r²SCAN's and r²SCAN's rest on an extended curve.", "HSE06": 1.32, "DD-r²SCAN": 1.35, "HISS": 1.42}, {"member": "F_O–La_Hf", "note": "It lies on site 1 of O's 4 kinds (1 Hf and 2 Zr at a mean 2.11 Å in the crystal). Its own record has further notes. HSE06's, DD-r²SCAN's and r²SCAN's rest on an extended curve.", "HSE06": 1.22, "DD-r²SCAN": 1.28, "HISS": 1.38}, {"member": "F_O–Ta_Hf", "note": "It lies on site 2 of O's 4 kinds (2 Hf and 1 Zr at a mean 2.11 Å in the crystal). Its own record has further notes. r²SCAN's rests on an extended curve.", "HSE06": 0.97, "HISS": 1.08, "r²SCAN": 0.83}]}, {"quantity": "the classical barrier to capturing an electron, in eV, where the level is in the gap and the curves give one under 2.5", "methods_and_checks": ["DFT, in supercells of 120 to 224 sites, with the screened hybrid HSE06, r²SCAN with 1/ε∞ of exact exchange (DD-r²SCAN), the middle-range hybrid HISS and plain r²SCAN. Each has its own band edges and its own curves, along the line between the two charges' minima. A small v is a vacancy. These missed their lab check: half of 16 in HSE06 were 0.12 to 2.3 eV where the measured activation energy is under 0.09, so a high one doesn't show that the real capture is slow."], "members": [{"member": "F_O–v_O", "note": "Its own record has further notes."}, {"member": "F_O–H_i", "note": "It lies on site 1 of O's 4 kinds (1 Hf and 2 Zr at a mean 2.11 Å in the crystal). +1 is never the stable charge. Its own record has further notes. HSE06's, DD-r²SCAN's, HISS's and r²SCAN's rest on an extended curve.", "HSE06": 0.03, "DD-r²SCAN": 0.0, "HISS": 0.01, "r²SCAN": 0.04}, {"member": "C_O–F_O", "note": "It lies on site 1 of O's 4 kinds (1 Hf and 2 Zr at a mean 2.11 Å in the crystal) and site 2 of O's 4 kinds (2 Hf and 1 Zr at a mean 2.11 Å in the crystal). +2 is never the stable charge."}, {"member": "F_O–N_O", "note": "It lies on site 1 of O's 4 kinds (1 Hf and 2 Zr at a mean 2.11 Å in the crystal) and site 2 of O's 4 kinds (2 Hf and 1 Zr at a mean 2.11 Å in the crystal). +1 is never the stable charge. Its own record has further notes. HSE06's, DD-r²SCAN's, HISS's and r²SCAN's rest on an extended curve.", "HSE06": 0.01, "DD-r²SCAN": 0.0, "HISS": 0.02, "r²SCAN": 0.01}, {"member": "F_O–O_i", "note": "It lies on site 2 of O's 4 kinds (2 Hf and 1 Zr at a mean 2.11 Å in the crystal). Its own record has further notes. HSE06's is over 2.5."}, {"member": "F_O–F_O", "note": "It lies on site 1 of O's 4 kinds (1 Hf and 2 Zr at a mean 2.11 Å in the crystal) and site 2 of O's 4 kinds (2 Hf and 1 Zr at a mean 2.11 Å in the crystal). +1 is never the stable charge. Its own record has further notes. HSE06's, DD-r²SCAN's, HISS's and r²SCAN's rest on an extended curve.", "HSE06": 0.03, "DD-r²SCAN": 0.0, "HISS": 0.01, "r²SCAN": 0.06}, {"member": "F_O–Ti_Hf", "note": "It lies on site 1 of O's 4 kinds (1 Hf and 2 Zr at a mean 2.11 Å in the crystal). Its own record has further notes."}, {"member": "F_O–Sr_Hf", "note": "It lies on site 1 of O's 4 kinds (1 Hf and 2 Zr at a mean 2.11 Å in the crystal). Its own record has further notes. DD-r²SCAN's rests on an extended curve."}, {"member": "F_O–La_Hf", "note": "It lies on site 1 of O's 4 kinds (1 Hf and 2 Zr at a mean 2.11 Å in the crystal). Its own record has further notes. HSE06's rests on an extended curve."}, {"member": "F_O–Ta_Hf", "note": "It lies on site 2 of O's 4 kinds (2 Hf and 1 Zr at a mean 2.11 Å in the crystal). Its own record has further notes. HSE06's, DD-r²SCAN's, HISS's and r²SCAN's rest on an extended curve.", "HSE06": 0.01, "DD-r²SCAN": 0.09, "HISS": 0.05, "r²SCAN": 0.0}]}, {"quantity": "the classical barrier to capturing a hole, in eV, where the level is in the gap and the curves give one under 2.5", "methods_and_checks": ["DFT, in supercells of 120 to 224 sites, with the screened hybrid HSE06, r²SCAN with 1/ε∞ of exact exchange (DD-r²SCAN), the middle-range hybrid HISS and plain r²SCAN. Each has its own band edges and its own curves, along the line between the two charges' minima. A small v is a vacancy. These missed their lab check: half of 16 in HSE06 were 0.12 to 2.3 eV where the measured activation energy is under 0.09, so a high one doesn't show that the real capture is slow."], "members": [{"member": "F_O–v_O", "note": "Its own record has further notes."}, {"member": "F_O–H_i", "note": "It lies on site 1 of O's 4 kinds (1 Hf and 2 Zr at a mean 2.11 Å in the crystal). +1 is never the stable charge. Its own record has further notes. HSE06's is over 2.5."}, {"member": "C_O–F_O", "note": "It lies on site 1 of O's 4 kinds (1 Hf and 2 Zr at a mean 2.11 Å in the crystal) and site 2 of O's 4 kinds (2 Hf and 1 Zr at a mean 2.11 Å in the crystal). +2 is never the stable charge. DD-r²SCAN's and r²SCAN's rest on an extended curve."}, {"member": "F_O–N_O", "note": "It lies on site 1 of O's 4 kinds (1 Hf and 2 Zr at a mean 2.11 Å in the crystal) and site 2 of O's 4 kinds (2 Hf and 1 Zr at a mean 2.11 Å in the crystal). +1 is never the stable charge. Its own record has further notes.", "DD-r²SCAN": 0.05, "HISS": 0.04}, {"member": "F_O–O_i", "note": "It lies on site 2 of O's 4 kinds (2 Hf and 1 Zr at a mean 2.11 Å in the crystal). Its own record has further notes. HSE06's, DD-r²SCAN's and r²SCAN's rest on an extended curve.", "HSE06": 0.07, "DD-r²SCAN": 0.02, "HISS": 0.03}, {"member": "F_O–F_O", "note": "It lies on site 1 of O's 4 kinds (1 Hf and 2 Zr at a mean 2.11 Å in the crystal) and site 2 of O's 4 kinds (2 Hf and 1 Zr at a mean 2.11 Å in the crystal). +1 is never the stable charge. Its own record has further notes. HSE06's is over 2.5."}, {"member": "F_O–Ti_Hf", "note": "It lies on site 1 of O's 4 kinds (1 Hf and 2 Zr at a mean 2.11 Å in the crystal). Its own record has further notes. HSE06's and DD-r²SCAN's rest on an extended curve.", "HSE06": 0.08, "DD-r²SCAN": 0.02, "HISS": 0.02}, {"member": "F_O–Sr_Hf", "note": "It lies on site 1 of O's 4 kinds (1 Hf and 2 Zr at a mean 2.11 Å in the crystal). Its own record has further notes. HSE06's and DD-r²SCAN's rest on an extended curve.", "HSE06": 0.08, "DD-r²SCAN": 0.02, "HISS": 0.03}, {"member": "F_O–La_Hf", "note": "It lies on site 1 of O's 4 kinds (1 Hf and 2 Zr at a mean 2.11 Å in the crystal). Its own record has further notes. HSE06's and DD-r²SCAN's rest on an extended curve.", "HSE06": 0.09, "DD-r²SCAN": 0.02, "HISS": 0.03}, {"member": "F_O–Ta_Hf", "note": "It lies on site 2 of O's 4 kinds (2 Hf and 1 Zr at a mean 2.11 Å in the crystal). Its own record has further notes. HSE06's is over 2.5."}]}]}